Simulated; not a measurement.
{"formula": "Ru2HfSi", "space_group": "Fm-3m", "property": "band gap under pressure", "method": {"name": "r²SCAN, from cells of slightly less and more volume with the shape and atoms relaxed, at 0 K", "program": "dft", "known_error": "In our tests of r²SCAN on nine mostly stiff crystals without moments, the gap's dE/d ln V was on average 1.0 eV from the measured one and its dE/dP 7 meV per GPa, though a soft crystal's error per GPa can be many times that."}, "notes": ["The slopes leave out spin–orbit coupling, which can change them.", "The remaining notes are on the crystal's structure and ground state.", "In an intermetallic compound, boride, carbide or silicide of a transition metal, the gap in r²SCAN can be too wide as well as too narrow."], "structure": {"cell": {"a": 6.146}, "sites": [["Ru", "8c", 0.25, 0.25, 0.25], ["Hf", "4a", 0, 0, 0], ["Si", "4b", 0.5, 0.5, 0.5]], "relaxed_in": "r²SCAN", "starting_structure": "a calculated one from the Open Quantum Materials Database"}, "values": {"gap_slope_with_pressure_meV_per_GPa": 6.0, "gap_slope_with_log_volume_eV": -1.48, "least_direct_gap_slope_with_log_volume_eV": -1.67, "hydrostatic_bulk_modulus_GPa": 246}, "ground_state": {"method": "r²SCAN", "program": "dft", "energy_above_hull_meV_per_atom": 0, "band_gap_eV": 0.33, "band_gap_with_spin_orbit_eV": 0.29, "magnetic_order": "none"}, "notes_on_the_results": {"notes": ["With 1% less and more volume (steps of 0.01 in ln V), and the shape and atoms relaxed, the pressure changes by +2.52 and −2.41 GPa, which is a bulk modulus of 246 GPa.", "The r²SCAN gap changes by +15 meV when squeezed and by −15 meV when stretched, so dE/d ln V is −1.48 eV and dE/dP is 6.0 meV per GPa.", "The least direct gap changes by +17 meV when squeezed and by −17 meV when stretched, so its dE/d ln V is −1.67 eV and its dE/dP is 6.8 meV per GPa."]}, "run_times": {"this_property": ["r²SCAN relaxation in a fixed cell, 3 runs (4 atoms, 9×9×9 k-mesh, 1 step): 6 to 7 s each on 4 vCPUs (AMD EPYC), summing to 19 s.", "r²SCAN single point with band energies, 3 runs (4 atoms, 7×7×7 k-mesh, bands at 33 k-points): 5 to 6 s each on 4 vCPUs (AMD EPYC), summing to 17 s.", "Together these used 2.4 vCPU-minutes."]}}